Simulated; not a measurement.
{"layers_of": "SiF", "formula": "SiF", "series": "Only the coverage changes.", "face": "tetragonal WSi₂(112)", "about": "Part of a network of reactions for the thermal atomic layer deposition of WSi2 on itself. The slab was cut from the crystal at rev-vdW-DF2's lattice (a = 3.226, c = 7.858 Å), and is 8.4 Å thick, with its lowest 57% of atoms held and Si outermost. In rev-vdW-DF2 it had the lowest surface energy of 19 endings of 9 low-index faces that aren't polar, each in its smallest cell, at chemical potentials midway between those of the film's equilibria with its two neighbouring solids. In rev-vdW-DF2's tests of this slab with Cl, CO and an adatom, a finer k-mesh than the energies' moved an energy of adsorption by up to 0.005 eV (0.3%), a wider cell (where the site was the same) by 0.04 eV (2.4%), and more held layers by 0.09 eV (5.5%), where the percentages are of those energies' mean size. Its outer atoms shift off their symmetric places, in patterns that lie within 0.02 eV a cell of one another. The film is taken to be this form of the crystal, though it may grow in another, or be amorphous.", "method": "Plane-wave PAW DFT in our DFT code. rev-vdW-DF2 made the structures and vibrations, from starts that learned potentials proposed, and r²SCAN+rVV10, optB88-vdW and RPBE are single points on those structures. optB88-vdW is close kin to rev-vdW-DF2, so their agreement shows little. RPBE has no dispersion, so it binds large fragments too weakly, to the slab and to each other. A star marks what is adsorbed. Energies are electronic, with no zero-point energy unless they say so. PET-MAD ran with D3 dispersion. The slab is W24Si60, with its lowest 48 atoms held, in a cell of 1.24 nm² by 25 Å, with a dipole correction. Its k-mesh is 2×2 shifted for structures and 3×3 for energies, which are extrapolated from a Gaussian smearing of 0.2 eV. Each energy had a search for lower electronic states. rev-vdW-DF2's also tested for a magnet, and the other methods have spin only where it found one. Each layer is the lowest that was found with every copy whole and touching the slab, and with no atom of the slab over about 1.8 Å from its site. It has to repeat with the cell, so an order that doesn't fit is missed. Copies may not come within bonding distance, of about 1.25 single bonds, except by metal, Si or B atoms, or as bare P. Nothing here tests a layer against breaking up, or against a compound of the film.", "known_errors": ["Against 9 binding energies of H, O and small molecules on Ru, Rh and Ir, derived from measurements, the mean absolute error was 0.33 eV (29% of the mean size) in rev-vdW-DF2, 0.49 (43%) in r²SCAN+rVV10, 0.33 (29%) in optB88-vdW and 0.29 (25%) in RPBE. In rev-vdW-DF2, all of them were too strong. RPBE's error is mostly that of NH₃ and two alkanes, which it binds too weakly or not at all. In rev-vdW-DF2, 7 differences between them of over 0.2 eV (0.61 on average) were 25% off, and 100% had the right sign. So rev-vdW-DF2 missed our pass mark (0.2 eV and 25%, with differences under 50% off and 85% right in sign). Trends between faces are barely tested. No measured case had a halogen, a precursor or a large ligand, or was on Mo or a compound.", "Against the 7 densest layers seen in vacuum on Ru and Rh, the mean absolute error was 0.10 of a layer (17% of the mean size) in rev-vdW-DF2, 0.14 (23%) in r²SCAN+rVV10, 0.10 (17%) in optB88-vdW and 0.08 (14%) in RPBE. Ours end where one more molecule binds by under 30 kT, partly at assumed temperatures, and Cl's and Br's were 56% and 31% too dense in rev-vdW-DF2, though slow sticking may limit the measured ones. Against 2 measured falls of binding with coverage on Ru, the mean absolute error was 0.18 eV (41% of the mean size) in rev-vdW-DF2, 0.15 (34%) in r²SCAN+rVV10, 0.18 (40%) in optB88-vdW and 0.07 (16%) in RPBE. So rev-vdW-DF2 met our pass mark (20% in the layers, and 0.2 eV and 50% in the falls). No measured case was of a large ligand, or on Mo or a compound.", "For 42 random fragments and faces, a search twice as long from another seed differed by 0.010 eV a copy on average over 216 counts (4% of their mean change with coverage), and 0.24 at worst, where no atom of the slab had moved by over 0.8 Å. Where one had, it was 0.037 eV a copy on average over 69 counts (11% of their mean change with coverage), and 0.23 at worst.", "In 54 random cases with no spin in the narrower cells, VASP's r²SCAN+rVV10 gave the changes in a copy's mean energy with coverage within 0.011 eV of this program's on average (2.4% of their mean size), and 0.05 eV at worst."], "search": "At each count the learned potential PET-MAD began 64 to 96 relaxations, of ordered and random arrangements and of changes to the lowest. Another learned potential also ranked the lowest, with short anneals. DFT relaxed up to 4 of each count, and a lower one may exist.", "reaction": "HF(g) + SiH4(g) → SiF* + 2.5 H2(g)", "how_to_read": "A further copy's energy is the mean for those added since the row before. Structures have z from the clean slab's highest atom. Only the last listed copy vibrates, with everything else still, and it needn't be a typical one.", "clean_face_in_rev-vdW-DF2": {"sides_Å": [[12.88, 0.0], [-3.26, 9.66]], "repeats_of_its_smallest_cell": 6, "work_function_eV": 4.63, "highest_atoms_Å": "Si 4.67 4.68 -1.62; Si 7.90 1.46 -1.62; Si 11.11 4.68 -1.62; Si 1.46 1.46 -1.62; Si 1.44 7.89 -1.62; Si 7.88 7.90 -1.62; W 7.12 3.92 -1.21; W 10.36 0.70 -1.21; W 0.68 3.92 -1.21; W 3.92 0.70 -1.21; W 3.89 7.14 -1.21; W 10.33 7.14 -1.21; Si 6.29 6.27 -0.50; Si 9.53 3.05 -0.50; Si -0.15 6.27 -0.50; Si 3.09 3.05 -0.50; Si 3.06 9.49 -0.50; Si 9.50 9.49 -0.50; Si 5.70 2.22 0.00; Si 5.67 8.66 0.00; Si 12.14 2.22 0.00; Si -0.76 8.66 0.00; Si 2.47 5.44 0.00; Si 8.91 5.44 0.00"}, "layers": [{"copies": 1, "per_nm²": 0.8, "each_further_copy_eV": {"rev-vdW-DF2": -1.28, "r²SCAN+rVV10": -1.35, "optB88-vdW": -1.26, "RPBE": -0.84, "range": "0.51 eV, 43% of their mean size (0.09 eV without RPBE)", "signs": "agree"}, "in_rev-vdW-DF2": {"copies_by_their_bonds": {"Si to 2 Si and 1 W": 1}, "bonds_to_the_slab_Å": {"Si–Si": "2.29 to 2.30", "Si–W": "2.49"}, "mean_bader_charge_e": -0.06, "work_function_eV": 4.75, "largest_move_of_a_slab_atom_Å": 0.53, "the_last_copy's_wavenumbers_cm-1": "102 113 225 258 342 842", "structure_Å": "F 3.38 1.64 2.50; Si 4.01 1.83 1.02"}}, {"copies": 4, "per_nm²": 3.2, "mean_of_all_copies_eV": {"rev-vdW-DF2": -1.36, "r²SCAN+rVV10": -1.41, "optB88-vdW": -1.33, "RPBE": -0.94}, "in_rev-vdW-DF2": {"copies_by_their_bonds": {"Si to 2 Si and 1 W": 2, "Si to 3 Si and 1 W": 1, "Si to 2 Si": 1}, "bonds_to_the_slab_Å": {"Si–Si": "2.31 to 2.74", "Si–W": "2.52 to 2.64"}, "to_the_nearest_other_copy_Å": "2.36 to 4.40", "contacts_of_bonding_length_between_copies": {"Si–Si": 2}, "mean_bader_charge_e": -0.02, "work_function_eV": 5.42, "largest_move_of_a_slab_atom_Å": 1.39, "the_last_copy_is_bonded": "Si to 2 Si and 1 W", "the_last_copy's_wavenumbers_cm-1": "103 139 185 250 292 782", "structure_Å": "F 9.87 1.20 2.50; Si 9.07 0.96 1.12; F 7.13 4.71 2.35; Si 6.15 4.38 1.08; F 3.83 4.19 3.41; Si 3.96 3.92 1.82; F 4.40 0.61 2.41; Si 4.53 1.65 1.16"}}, {"copies": 6, "per_nm²": 4.8, "mean_of_all_copies_eV": {"rev-vdW-DF2": -1.42, "r²SCAN+rVV10": -1.48, "optB88-vdW": -1.37, "RPBE": -0.98}, "in_rev-vdW-DF2": {"copies_by_their_bonds": {"Si to 2 Si and 1 W": 3, "Si to 3 Si and 1 W": 2, "Si to 2 Si": 1}, "bonds_to_the_slab_Å": {"Si–Si": "2.24 to 2.86", "Si–W": "2.56 to 2.68"}, "to_the_nearest_other_copy_Å": "2.34 to 2.68", "contacts_of_bonding_length_between_copies": {"Si–Si": 3}, "mean_bader_charge_e": 0.01, "work_function_eV": 5.55, "largest_move_of_a_slab_atom_Å": 1.68, "the_last_copy_is_bonded": "Si to 2 Si", "the_last_copy's_wavenumbers_cm-1": "73 159 187 244 385 817", "structure_Å": "F 4.21 1.21 2.33; Si 4.80 1.80 0.94; F 6.45 4.23 2.44; Si 5.57 4.06 1.06; F 4.14 6.84 2.48; Si 4.04 5.91 1.15; F 10.03 0.81 2.57; Si 9.23 0.77 1.17; F 10.79 7.03 2.48; Si 10.61 6.10 1.17; F 10.25 3.46 2.89; Si 10.89 3.80 1.45"}}, {"copies": 8, "per_nm²": 6.4, "mean_of_all_copies_eV": {"rev-vdW-DF2": -1.37, "r²SCAN+rVV10": -1.43, "optB88-vdW": -1.33, "RPBE": -0.91}, "in_rev-vdW-DF2": {"copies_by_their_bonds": {"Si to 2 Si and 1 W": 6, "Si to 2 Si": 2}, "bonds_to_the_slab_Å": {"Si–Si": "2.24 to 2.92", "Si–W": "2.54 to 2.81"}, "to_the_nearest_other_copy_Å": "2.32 to 2.39", "contacts_of_bonding_length_between_copies": {"Si–Si": 4}, "mean_bader_charge_e": 0.01, "work_function_eV": 5.8, "largest_move_of_a_slab_atom_Å": 0.32, "the_last_copy_is_bonded": "Si to 2 Si", "the_last_copy's_wavenumbers_cm-1": "98 158 192 248 418 831", "structure_Å": "F 6.70 4.49 2.50; Si 5.70 4.39 1.22; F 3.79 0.85 2.60; Si 2.96 0.73 1.23; F 4.07 6.99 2.59; Si 4.11 6.17 1.20; F 0.16 0.31 2.83; Si 0.67 0.99 1.46; F 10.51 6.99 2.59; Si 10.55 6.17 1.20; F 0.26 4.49 2.50; Si -0.73 4.39 1.22; F 10.23 0.85 2.60; Si 9.40 0.73 1.23; F 6.60 0.31 2.83; Si 7.11 0.99 1.46"}}, {"copies": 10, "per_nm²": 8.0, "mean_of_all_copies_eV": {"rev-vdW-DF2": -1.38, "r²SCAN+rVV10": -1.41, "optB88-vdW": -1.34, "RPBE": -0.9}, "in_rev-vdW-DF2": {"copies_by_their_bonds": {"Si to 2 Si and 1 W": 6, "Si to 4 Si": 2, "Si to 3 Si": 2}, "bonds_to_the_slab_Å": {"Si–Si": "2.31 to 2.74", "Si–W": "2.56 to 2.64"}, "to_the_nearest_other_copy_Å": "2.36 to 2.95", "contacts_of_bonding_length_between_copies": {"Si–Si": 4}, "mean_bader_charge_e": -0.04, "work_function_eV": 6.17, "largest_move_of_a_slab_atom_Å": 1.16, "the_last_copy_is_bonded": "Si to 3 Si", "the_last_copy's_wavenumbers_cm-1": "97 131 207 246 349 849", "structure_Å": "F 6.65 4.10 2.43; Si 5.80 4.04 1.04; F 3.84 1.31 2.45; Si 2.93 1.36 1.11; F 4.24 6.65 2.46; Si 4.17 5.78 1.10; F 0.66 7.17 2.99; Si 0.88 7.54 1.44; F 7.10 7.17 2.99; Si 7.32 7.54 1.44; F 0.48 0.66 3.24; Si 0.74 0.66 1.65; F 10.68 6.65 2.46; Si 10.61 5.78 1.10; F 0.21 4.10 2.43; Si -0.65 4.04 1.04; F 10.28 1.31 2.45; Si 9.37 1.36 1.11; F 6.92 0.66 3.24; Si 7.18 0.66 1.65"}}, {"copies": 12, "per_nm²": 9.6, "mean_of_all_copies_eV": {"rev-vdW-DF2": -1.38, "r²SCAN+rVV10": -1.43, "optB88-vdW": -1.34, "RPBE": -0.88}, "in_rev-vdW-DF2": {"copies_by_their_bonds": {"Si to 2 Si": 4, "Si to 2 Si and 1 W": 4, "Si to 3 Si and 1 W": 2, "Si to 3 Si": 2}, "bonds_to_the_slab_Å": {"Si–Si": "2.34 to 2.87", "Si–W": "2.58 to 2.67"}, "to_the_nearest_other_copy_Å": "2.34 to 2.48", "contacts_of_bonding_length_between_copies": {"Si–Si": 8}, "mean_bader_charge_e": 0.01, "work_function_eV": 6.31, "largest_move_of_a_slab_atom_Å": 0.63, "the_last_copy_is_bonded": "Si to 2 Si and 1 W", "the_last_copy's_wavenumbers_cm-1": "132 160 193 243 364 794", "structure_Å": "F 4.02 0.76 2.66; Si 3.89 1.70 1.33; F 3.63 4.32 3.42; Si 3.76 4.05 1.84; F 10.48 0.71 2.63; Si 9.93 1.59 1.34; F 10.06 4.19 3.43; Si 10.20 3.95 1.85; F 0.14 7.04 2.96; Si 0.51 7.58 1.48; F 6.60 7.01 2.87; Si 7.07 7.59 1.44; F 6.99 4.25 2.40; Si 6.00 4.33 1.11; F 7.03 0.49 3.03; Si 7.57 0.86 1.55; F 3.73 7.37 2.47; Si 2.82 7.46 1.14; F -2.78 7.05 2.60; Si -3.43 7.82 1.32; F 0.90 0.81 3.31; Si 0.65 0.42 1.76; F 0.56 4.28 2.43; Si -0.44 4.30 1.15"}}, {"copies": 13, "per_nm²": 10.5, "each_further_copy_eV": {"rev-vdW-DF2": -0.18, "r²SCAN+rVV10": -0.17, "optB88-vdW": -0.19, "RPBE": 0.52, "range": "0.71 eV, 268% of their mean size (0.02 eV without RPBE)", "signs": "differ, but only by RPBE's"}, "mean_of_all_copies_eV": {"rev-vdW-DF2": -1.29, "r²SCAN+rVV10": -1.33, "optB88-vdW": -1.25, "RPBE": -0.77}, "in_rev-vdW-DF2": {"copies_by_their_bonds": {"Si to 2 Si and 1 W": 5, "Si to 2 Si": 4, "Si to 1 Si": 2, "Si to 3 Si and 1 W": 1, "Si to 3 Si": 1}, "bonds_to_the_slab_Å": {"Si–Si": "2.35 to 2.87", "Si–W": "2.53 to 2.77"}, "to_the_nearest_other_copy_Å": "2.25 to 2.47", "contacts_of_bonding_length_between_copies": {"Si–Si": 10}, "work_function_eV": 6.4, "largest_move_of_a_slab_atom_Å": 0.46, "the_last_copy_is_bonded": "Si to 2 Si and 1 W", "the_last_copy's_wavenumbers_cm-1": "154 189 217 255 366 775", "structure_Å": "F 4.00 0.84 2.61; Si 3.21 1.67 1.43; F 3.63 4.36 3.38; Si 3.75 4.02 1.81; F 10.50 0.68 2.58; Si 9.87 1.53 1.32; F 10.10 3.91 3.45; Si 10.17 3.87 1.85; F 9.78 6.38 2.69; Si 9.38 7.36 1.40; F 0.34 6.98 2.98; Si 0.69 7.46 1.49; F 6.51 6.98 2.89; Si 7.02 7.53 1.47; F 7.01 4.22 2.40; Si 6.00 4.26 1.13; F 7.02 0.48 3.02; Si 7.50 0.89 1.54; F 3.81 7.36 2.49; Si 2.96 7.45 1.13; F -1.62 8.61 3.84; Si -2.20 9.00 2.39; F 0.63 2.28 3.63; Si 0.88 1.58 2.20; F 0.54 4.43 2.29; Si -0.52 4.39 1.06"}}, {"copies": 14, "per_nm²": 11.3, "mean_of_all_copies_eV": {"rev-vdW-DF2": -1.23, "r²SCAN+rVV10": -1.26, "optB88-vdW": -1.2, "RPBE": -0.7}, "in_rev-vdW-DF2": {"copies_by_their_bonds": {"Si to 2 Si": 3, "Si to 2 Si and 1 W": 3, "Si to 3 Si and 1 W": 3, "Si to 3 Si": 2, "Si to 1 Si": 2, "no bond to the slab": 1}, "bonds_to_the_slab_Å": {"Si–Si": "2.36 to 2.92", "Si–W": "2.49 to 2.64"}, "to_the_nearest_other_copy_Å": "2.27 to 2.41", "contacts_of_bonding_length_between_copies": {"Si–Si": 11}, "mean_bader_charge_e": 0.01, "work_function_eV": 6.48, "largest_move_of_a_slab_atom_Å": 0.84, "the_last_copy_is_bonded": "Si to 2 Si", "the_last_copy's_wavenumbers_cm-1": "109 158 203 244 397 810", "structure_Å": "F 9.99 3.97 3.49; Si 10.09 4.00 1.89; F 7.67 1.59 3.23; Si 7.23 0.91 1.83; F 0.95 2.13 3.64; Si 1.14 1.50 2.18; F 0.46 4.24 2.31; Si -0.59 4.36 1.06; F 9.78 6.37 2.65; Si 9.50 7.41 1.36; F -1.37 8.53 3.81; Si -1.92 8.90 2.35; F 6.95 4.36 2.36; Si 5.98 4.29 1.06; F 4.86 6.33 2.50; Si 4.14 7.20 1.32; F 2.46 8.54 3.95; Si 2.67 8.65 2.36; F 4.12 0.83 2.62; Si 3.40 1.62 1.33; F 3.56 4.12 3.32; Si 3.75 3.98 1.72; F 0.23 6.70 2.82; Si 1.00 7.19 1.47; F 10.70 0.80 2.61; Si 10.45 1.74 1.28; F 6.98 7.51 3.05; Si 7.17 7.76 1.46"}}], "denser_layers": "With 15 copies PET-MAD's relaxations left no such layer: a copy broke up (28 starts); a copy rose out of contact with the slab (3 starts); one of the slab's atoms left its site (1 start). DFT didn't try that count. So the last row is where the search ended, and a real layer may saturate before or after it.", "unevenness": "In rev-vdW-DF2 these counts lie above patches of a thinner and a denser layer: 4 (0.23 eV a cell), 8 (0.23 eV a cell). Either the copies gather into islands, or the denser layer rebuilds the face, or the cell or the search missed a lower arrangement.", "whether_the_methods_agree_on_further_copies": {"margin_eV": 0.05, "on_each_member's_sign": {"agree": 1, "disagree": 1}, "on_each_pair's_order": {"agree": 1, "disagree": 0}}, "doubts": ["Some of these results are doubtful; see the notes after them."], "notes_on_the_results": {"doubts": ["With 4, 6, 10, 14 in the cell, atoms of the slab move by up to 1.7 Å, which the listed structures don't show. So those energies include a lifting of atoms or a rebuilding of the face, which wasn't searched for itself. They can lie several eV a cell above the lowest, so no further copy's energy is listed between such a row and the next."]}, "run_times": ["a search for a fragment's layers with the learned potential PET-MAD (120 atoms): 3,186 s on 16 vCPUs (AMD EPYC).", "anneals by molecular dynamics, and relaxations with a learned potential, and not DFT, 8 runs (86 to 112 atoms): 89 to 132 s each on one shared H100.", "relaxations with a learned potential, and not DFT, 8 runs (86 to 112 atoms): 1 to 2 s each on one shared H100.", "rev-vdW-DF2 relaxation of a slab in our DFT code, 34 runs (84 to 112 atoms): 26 to 235 s each on 16 vCPUs (AMD EPYC).", "rev-vdW-DF2 single point on a slab in our DFT code, with a search for lower electronic states, 10 runs (84 to 112 atoms): 16 to 483 s each on 16 vCPUs (AMD EPYC).", "r²SCAN+rVV10 single point on a slab in our DFT code, with a search for lower electronic states, 9 runs (84 to 112 atoms): 82 to 185 s each on 16 vCPUs (AMD EPYC).", "optB88-vdW single point on a slab in our DFT code, with a search for lower electronic states, 9 runs (84 to 112 atoms): 29 to 69 s each on 16 vCPUs (AMD EPYC).", "RPBE single point on a slab in our DFT code, with a search for lower electronic states, 9 runs (84 to 112 atoms): 19 to 72 s each on 16 vCPUs (AMD EPYC).", "rev-vdW-DF2 force constants of an adsorbate by finite differences in our DFT code, 8 runs (86 to 112 atoms): 179 to 279 s each on 16 vCPUs (AMD EPYC)."]}